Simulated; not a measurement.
{"formula": "ZrTi2Ni3PdAs4", "space_group": "Pm", "property": "band gap", "method": {"name": "HSE06, without phonons or spin–orbit coupling", "program": "dft", "known_error": "In our tests HSE06 closed several narrow gaps, of up to 0.3 eV, and an optical one of 0.75 eV. A zero can also be false where the real crystal has a lower symmetry."}, "structure": {"cell": {"a": 6.33, "b": 3.763, "c": 7.229, "beta": 89.84}, "sites": [["Zr", "1a", 0, 0, 0], ["Ti", "1b", 0.0678, 0.5, 0.6146], ["Ti", "1b", 0.5521, 0.5, 0.4987], ["Ni", "1a", 0.3766, 0, 0.7428], ["Ni", "1a", 0.9115, 0, 0.3691], ["Ni", "1b", 0.1585, 0.5, 0.2543], ["Pd", "1b", 0.6735, 0.5, 0.8788], ["As", "1a", 0.2869, 0, 0.4173], ["As", "1a", 0.7767, 0, 0.667], ["As", "1b", 0.2881, 0.5, 0.9297], ["As", "1b", 0.7691, 0.5, 0.2117]], "relaxed_in": "r²SCAN", "starting_structure": "a calculated one from the Open Quantum Materials Database"}, "values": {"band_gap_eV": 0.0}, "ground_state": {"method": "r²SCAN", "program": "dft", "energy_above_hull_meV_per_atom": 23, "band_gap_eV": 0.0, "magnetic_order": "none"}, "notes_on_the_results": {"notes": ["The valence and conduction bands overlap, by at least 0.27 eV."]}, "run_times": {"this_property": ["HSE06 single point with band energies (11 atoms, 105 k-points, bands at 13 k-points): 51 s on 16 vCPUs (AMD EPYC)."]}}